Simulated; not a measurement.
{"formula": "LaYAl6", "space_group": "P-6m2", "property": "relaxed structure and formation energy", "method": {"name": "r²SCAN", "program": "dft", "known_error": "On alloys and other crystals with few anions or none in our tests, it missed measured formation enthalpies by 0.05 eV per atom and volumes by 1.5% on average. Its competing phases and elements may have used any of our builds. Put on one zero, their energies agreed within 0.13 meV per atom in nine of ten, but about one magnetic run in fifty ended in another state."}, "notes": ["A learned potential took the relaxation's first steps, and DFT finished it. No distortion of lower symmetry was looked for, except any that an order of spins or orbitals brings, so the crystal may be unstable against one.", "The hull is built from a list of measured and predicted phases of these elements, in the same method. Most of those were relaxed by a learned potential and then loosely by DFT, which in a few left the potential's cell as it was.", "In our tests the cohesive energies of 22 transition metals missed by 0.4 eV per atom on average, and a compound carries its elements' errors in proportion.", "The states at the Fermi level are averaged over about 0.1 eV.", "A label such as Al1 counts that element's sites, in the structure's order.", "The formation energy is relative to double hcp La, hcp Y (ferromagnetic in r²SCAN, unlike the real metal; the moments lower that metal by about 40 meV per Y atom) and fcc Al."], "structure": {"cell": {"a": 6.508, "c": 4.587}, "sites": [["La", "1a", 0, 0, 0], ["Y", "1d", "1/3", "2/3", 0.5], ["Al", "3j", 0.5248, 0.4752, 0], ["Al", "3k", 0.8052, 0.1948, 0.5]], "relaxed_in": "r²SCAN", "before_relaxation": {"source": "a calculated one from the Open Quantum Materials Database", "space_group": "P-6m2", "cell": {"a": 6.512, "c": 4.581}, "sites": [["La", "1a", 0, 0, 0], ["Y", "1d", "1/3", "2/3", 0.5], ["Al", "3j", 0.5224, 0.4776, 0], ["Al", "3k", 0.807, 0.193, 0.5]]}}, "values": {"formation_energy_eV_per_atom": -0.459, "energy_above_hull_meV_per_atom": 15, "cohesive_energy_eV_per_atom": 4.16, "band_gap_eV": 0.0, "states_at_fermi_level_per_eV_per_atom": 0.33, "unenhanced_sommerfeld_coefficient_mJ_per_K2_per_mol_of_atoms": 0.77, "density_g_per_cm3": 3.85, "volume_Å3_per_atom": 21.03, "magnetic_order": "none", "dimensions_of_bonding": 3, "is_polar": false, "nearest_neighbours_Å": {"Al–Al": 2.71, "Y–Al": 3.15, "La–Al": 3.17}, "neighbours": {"La": "12 Al (6 at 3.17 and 6 at 3.27 Å) [distorted anticuboctahedron]", "Y": "12 Al (6 at 3.15 and 6 at 3.27 Å) [distorted anticuboctahedron]", "Al1": "6 Al (2 at 2.77 and 4 at 2.79 Å), 2 Y at 3.15 Å and 2 La at 3.27 Å", "Al2": "6 Al (2 at 2.71 and 4 at 2.79 Å), 2 La at 3.17 Å and 2 Y at 3.27 Å"}, "lowest_mixture_of_other_formulas": [{"formula": "LaAl3", "space_group": "P6_3/mmc", "share_of_atoms": 0.5, "formation_energy_eV_per_atom": -0.481, "structure_is_from": "the Materials Project"}, {"formula": "YAl3", "space_group": "P6_3/mmc", "share_of_atoms": 0.5, "formation_energy_eV_per_atom": -0.468, "structure_is_from": "the Materials Project"}], "energy_above_that_mixture_meV_per_atom": 15}, "notes_on_the_results": {"notes": ["Learned potentials relaxed some other structures of this formula and put them higher, and DFT didn't calculate them, so one may still be lower. The nearest are in space groups R3m and P4/mmm, and are estimated to lie about 25 and 90 meV per atom higher.", "The relaxed crystal is itself among the listed phases, one built by analogy with a form of PrYAl₆.", "No moments survive from a start with parallel spins."]}, "run_times": {"relaxation_and_ground_state": ["The learned potential PET-MAD, first guess at the structure, which DFT may not use (8 atoms): 17 s on 4 vCPUs (AMD EPYC).", "r²SCAN single point, 4 runs (8 atoms): from 6 s (288 k-points, light settings) to 10 s (288 k-points, spin-polarised, light settings) on 4 vCPUs, summing to 36 s.", "r²SCAN relaxation (8 atoms, 288 k-points, 5 steps): 21 s on 4 vCPUs (Intel Xeon).", "r²SCAN relaxation (8 atoms, 704 k-points, 4 steps): 7 s on 16 vCPUs (AMD EPYC).", "r²SCAN single point with band energies (8 atoms, 324 k-points, bands at 120 k-points): 22 s on 4 vCPUs (Intel Xeon).", "Together these used 8.3 vCPU-minutes."]}}